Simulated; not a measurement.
{"formula": "Sr2SnF8", "space_group": "C2/m", "property": "lattice thermal conductivity", "of": {"temperature_K": 300}, "method": {"name": "harmonic phonons by finite displacements in r²SCAN", "program": "Our DFT code for the forces and phonopy 4.13 for the interpolation, with our own scripts for the force constants and sums", "known_error": "In our tests of r²SCAN, 11 of 136 crystals with a measured structure had an imaginary mode, and in 7 crystals whose lowest mode was at 20i to 73i cm⁻¹, VASP's lay within 9 cm⁻¹ of it."}, "notes": ["Wavevectors q are in the reciprocal axes of the conventional cell.", "The values leave out spin–orbit coupling.", "The remaining notes are on the crystal's structure and ground state.", "The gap of a halide in r²SCAN is typically 25 to 35% too narrow, by our tests."], "caution": "Some of these results are doubtful; see the notes after them.", "structure": {"cell": {"a": 10.153, "b": 7.664, "c": 4.724, "beta": 109.25}, "sites": [["Sr", "4i", 0.3398, 0, 0.6407], ["Sn", "2a", 0, 0, 0], ["F", "4i", 0.1185, 0, 0.7514], ["F", "4i", 0.4098, 0, 0.1911], ["F", "8j", 0.1285, 0.1781, 0.2549]], "relaxed_in": "r²SCAN", "starting_structure": "a calculated one from the Alexandria database"}, "values": {"conductivity_W_per_m_K": null}, "ground_state": {"method": "r²SCAN", "program": "our DFT code", "energy_above_hull_meV_per_atom": 8, "magnetic_order": "none"}, "notes_on_the_results": {"notes": ["No conductivity was calculated, since the Boltzmann equation needs every phonon to be real.", "There are imaginary modes at 3 of the 9 wavevectors that were calculated. The lowest calculated mode is 32i cm⁻¹ at q = (0, 0, 1/2). It has 99% of its kinetic energy on F. F moves furthest. So the crystal would distort at 0 K, unless zero-point motion prevents it. Heat can make such a structure stable, which harmonic phonons can't show."]}, "run_times": {"this_property": ["Our DFT code, r²SCAN single point, 92 runs: from 10 s (11 atoms, 64 k-points) to 32 s (22 atoms, 32 k-points) on 4 vCPUs (AMD EPYC), summing to 32 min.", "Our DFT code, r²SCAN single point, 38 runs (44 atoms, 16 k-points): 14 to 23 s each on 16 vCPUs (AMD EPYC), summing to 11 min.", "Our DFT code, r²SCAN DFPT permittivity and Born charges with their ground state (11 atoms, 60 k-points, further k-points of its own for the field's response): 12 s on 16 vCPUs (AMD EPYC).", "phonopy, phonon spectrum and thermal properties from given force constants (11 atoms): 5 s on 4 vCPUs (AMD EPYC).", "phonopy, phonon density of states from given force constants (11 atoms): 2 s on 4 vCPUs (AMD EPYC).", "Together these used 5.1 vCPU-hours."]}}